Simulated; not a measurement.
{"formula": "C8H10Br2N6O2Zn", "space_group": "P-1", "property": "refractive index and optical absorption", "method": {"name": "r²SCAN+rVV10 by independent particles, moved to HSE06's gap, without excitons, local fields, phonons or spin–orbit coupling", "program": "dft", "known_error": "In our tests on three crystals of molecules or rare-gas atoms the refractive index was 6 to 9% too high, partly because their relaxed cells are denser than the measured ones."}, "notes": ["Local fields, which are strong in a molecule or a molecular ion, would lower the index most along its bonds, and can halve the birefringence, though they hardly changed a carbonate's.", "The onsets rest on HSE06's gap, which is too narrow in such crystals, and leave out excitons, which lower a real edge and so take back much of that error, or reverse it. In our two tests, that gap lay 0.3 and 0.4 eV above the measured edge of absorption.", "Coordinates of k are in the reciprocal axes of the conventional cell.", "The remaining notes are on the crystal's structure and ground state.", "In a crystal of molecules, the gap in r²SCAN+rVV10 was typically 35 to 45% narrower than by G₀W₀ in our tests."], "values": {"refractive_index_at_long_wavelengths": 1.79, "electronic_permittivity": 3.21, "refractive_index_at_589_nm": 1.84, "refractive_index_at_589_nm_by_polarisation": {"at 24° from c": 1.71, "at 16° from b": 1.82, "at 10° from a": 1.97}, "birefringence_at_long_wavelengths": 0.236, "birefringence_at_589_nm": 0.262, "abbe_number": 24, "onset_of_direct_absorption_at_1_per_μm_eV": 4.52, "onset_above_band_gap_eV": 0.03, "onset_of_direct_absorption_at_10_per_μm_eV": 4.53, "direct_absorption_at_589_nm_per_μm": 0, "efficiency_of_an_ideal_solar_cell_0.5_μm_thick_by_direct_absorption_percent": 0.0}, "structure": {"cell": {"a": 7.087, "b": 7.805, "c": 11.916, "alpha": 86.42, "beta": 75.35, "gamma": 87.97}, "sites": [["Zn", "2i", 0.1362, 0.3581, 0.2463], ["C", "2i", 0.0023, 0.7896, 0.073], ["C", "2i", 0.0247, 0.718, 0.9636], ["C", "2i", 0.0631, 0.0299, 0.355], ["C", "2i", 0.1625, 0.1171, 0.8848], ["C", "2i", 0.2809, 0.1678, 0.0496], ["C", "2i", 0.285, 0.8173, 0.405], ["C", "2i", 0.3806, 0.1065, 0.358], ["C", "2i", 0.4264, 0.9347, 0.3899], ["O", "2i", 0.0984, 0.936, 0.6641], ["O", "2i", 0.4112, 0.1472, 0.1021], ["N", "2i", 0.1073, 0.8649, 0.3899], ["N", "2i", 0.1163, 0.262, 0.0944], ["N", "2i", 0.1856, 0.63, 0.916], ["N", "2i", 0.2024, 0.1509, 0.3419], ["N", "2i", 0.2994, 0.0952, 0.9454], ["N", "2i", 0.4868, 0.7734, 0.6553], ["H", "2i", 0.0065, 0.7732, 0.393], ["H", "2i", 0.1134, 0.7683, 0.1203], ["H", "2i", 0.1901, 0.0556, 0.803], ["H", "2i", 0.2016, 0.5753, 0.8391], ["H", "2i", 0.297, 0.6165, 0.9549], ["H", "2i", 0.3034, 0.6837, 0.4304], ["H", "2i", 0.3501, 0.8059, 0.6485], ["H", "2i", 0.4184, 0.0129, 0.9195], ["H", "2i", 0.4301, 0.0995, 0.5991], ["H", "2i", 0.4878, 0.3471, 0.3141], ["Br", "2i", 0.1456, 0.4828, 0.6468], ["Br", "2i", 0.3891, 0.5689, 0.1813]], "relaxed_in": "r²SCAN+rVV10", "starting_structure": "a measured one from the Crystallography Open Database"}, "ground_state": {"method": "r²SCAN+rVV10", "program": "dft", "energy_above_hull_meV_per_atom": 98, "magnetic_order": "none"}, "notes_on_the_results": {"notes": ["Every transition is moved up by 0.85 eV, which makes the least direct gap 4.52 eV, as in HSE06. The band gap in HSE06 is 4.49 eV, and without phonons nothing is absorbed between the two.", "The transition across r²SCAN+rVV10's least direct gap, at the zone-boundary point k = (0.5, 0, 0.5), is weak: its Kane energy 2|p|²/m is 0.87 eV, as a mean over polarisations. The first transition at that point whose mean Kane energy is 1 eV or more lies 0.46 eV higher. But absorption is strong just above that gap, so the transition across the least direct gap doesn't describe the edge.", "Some polarisation reaches 1 per μm at 4.52 eV, and at 4.72 eV all of them do, a spread of 0.20 eV. The first polarisation lies at 43° from a and the last at 20° from c, 87° apart.", "Up to 12 eV, the mean ε₂, smoothed by 0.1 eV, has peaks of 2.8 at 5.1 eV, 2.8 at 6.1 eV, 2.8 at 7.0 eV and 2.6 at 8.7 eV.", "The remaining notes are on the crystal's structure and ground state.", "Its volume ends 5% smaller than in the measured structure from which it began. The calculation leaves out thermal and zero-point expansion."]}, "run_times": {"this_property": ["HSE06 single point with band energies (58 atoms, 12 k-points, bands at 6 k-points): 30 s on 32 vCPUs (AMD EPYC).", "r²SCAN+rVV10 single point with independent-particle optics (58 atoms, 30 k-points, 258 bands, k·p interpolation between the k-points): 30 s on 16 vCPUs (AMD EPYC).", "r²SCAN+rVV10 single point with independent-particle optics (58 atoms, 30 k-points, 1 k-point for the optics, 91 empty bands): 44 s on 16 vCPUs (Intel Xeon).", "Together these used 36 vCPU-minutes."]}}